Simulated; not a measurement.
{"what": "The least recoil energy that knocks HfCl off a surface, as in sputtering and in the ion step of plasma atomic layer etching", "surface": "amorphous HfO₂ with 6.7 OH per nm², then modified (OH replaced by Cl: 4 in the cell, or 3.3 per nm²)", "kick": "It's given to the group HfCl, led by its Hf, with ligands that it shared with its neighbours, along the outward normal. All its atoms get the same velocity, whereas a real collision usually hits one. Of a recoil of the Hf alone, only 83% would be the motion of the group as a whole, so its threshold could be quite different.", "series": "Other records change the material, its ending, the modifier, its coverage, the kicked atoms or the angle.", "method": "Born–Oppenheimer molecular dynamics in plane-wave PAW DFT, with r²SCAN in VASP, a cutoff of 400 eV and no dipole correction. It has Γ alone, Gaussian smearing of 0.08 eV, whose free energy it follows, and the PAW files Cl, H, Hf_pv and O.", "search": "The kicked atoms are given one common velocity, and the rest start still, at 0 K. Velocity Verlet moves them on VASP's forces, with no thermostat and a time step that keeps each move under about 0.1 Å. As bonds stretch, the electrons are solved again from spin-polarised starts, and a lower state is taken. A trial near the threshold then goes back to about where that state became the lower. The energy that it still gains is added to the outward motion of the kicked atoms and their ligands. A trial ends once the leading atom has turned back, or has come clear, with whatever it carries, by 2.5 Å more than the covalent radii's sum and at least 4 Å, or by 0.8 Å less once it's over the whole slab and pulled by under 0.2 eV/Å. One that does neither in 1.6 ps or 700 steps, or that nears the slab's next image, counts as not leaving. One that is clear counts as leaving if it has energy to spare. That is its kinetic energy along the normal, less the binding that remains and the numerical drift of the total energy, of which a hot molecule, or one with atoms that weren't kicked, is charged only its rise's share. The binding comes from the slab and the fragment calculated apart, each neutral and as it stands. Kicks are tried until one that takes it off and one that doesn't lie within 6%. That assumes that a stronger kick never does less, which can fail where the atom runs into others or can take them with it. Where that seemed likely, a weaker kick was tried too.", "limits": "This is one site and one direction, and counts only the first flight. What leaves is taken to be neutral, and the electrons stay in their lowest state that was found. Their total spin is free to change, which a real flight may be too quick for, and would then cost more. There are no vibrations, which would spread the threshold, and no spin–orbit coupling, which would lower it for a heavy open-shell atom. It isn't the ion energy at which sputtering begins, since an ion passes on only part of its energy, and that has to be turned outwards.", "check_against_measurements": "Three thresholds in r²SCAN were checked against electron-beam damage. A threshold's largest part is the energy to free an atom, which was checked by 24 elements' cohesive energies, without zero-point or spin–orbit terms. In r²SCAN those are a mean of 0.36 eV (6%) off, and the differences between elements 0.51 eV (25%), of which 94% have the right sign. The three thresholds meet the marks that were set beforehand, and those differences miss theirs, of 20%. Neither check has a surface of this sort, so it's unchecked.", "slab": "Hf₂₈Cl₄H₁₀O₅₉, over 119 Å². The slab was cut from a glass that the learned potential PET-MAD-S 1.6 quenched from the melt, and that r²SCAN+rVV10 relaxed to zero stress. Its lower part is held, and carries three split water molecules. That potential placed the water, and annealed the slab, and r²SCAN+rVV10 then chose among several forms. Of the surface before its modification: This is one patch of 1.2 nm² of one glass, whose sites differ from each other and from other patches'. The modified layer is the lowest, in r²SCAN+rVV10 in our DFT code, of those that learned potentials proposed after 5,246 trial structures. A plasma leaves a layer that is less ordered, and often thicker. Its lattice is r²SCAN+rVV10's, from our DFT code. Its free atoms were relaxed in r²SCAN in VASP, to a largest force of 0.04 eV/Å.", "threshold_in_r²SCAN": {"eV": 13.9, "between_eV": [13.71, 14.33], "found": "where the spare energy vanishes, by interpolation", "the_Hf_leaves_just_above_it_as": "HfCl₂(OH)₂"}, "the_kicked_atoms": {"about": "In r²SCAN, before the kick. Bonds are judged by distance, up to 1.25 times the covalent radii's sum, but none is counted between a compound's cations, and only one for an H on a non-metal. Bader's charges scatter by about 0.1 e between like atoms.", "kicked_mass_Da": 213.9, "depth_of_the_Hf_under_the_highest_atom_Å": 3.39, "bonds_to_the_rest_Å": {"Hf–O": [1.94, 1.99, 2.08, 2.13, 2.37], "Hf–Cl": [2.92], "Cl–Hf": [2.7]}, "bonds_within_the_group_Å": {"Hf–Cl": [2.64]}, "in_the_way": "Going straight, a kicked Hf would pass 1.88 Å from O 90. They're 2.14 Å apart at rest, and their covalent radii sum to 2.41. That atom is carried off too.", "Bader_charges_e": {"the_kicked_Hf": 2.58, "the_whole_group": 1.87, "mean_of_the_atoms_that_hold_it": {"Cl": -0.69, "Hf": 2.61, "O": -1.32}}, "the_slab's_gap_on_these_k_points_eV": 4.26}, "frozen_removal_energy": {"about": "The energy to take the kicked atoms far away with every atom frozen, theirs and the slab's, as single points on the r²SCAN structure. The slab and the free atoms are each neutral, and each the lowest that a few starting spins led to. The other methods start from r²SCAN's electronic states, and only rVV10 has long-range dispersion. Nothing relaxes, so it's more than a desorption energy.", "eV": {"r²SCAN": 20.99, "r²SCAN+rVV10": 21.45, "PBEsol": 20.8, "RPBE": 18.29, "HSE06": 20.96}, "the_methods": "agree that it costs energy", "spread_eV": 3.16, "spread_%_of_r²SCAN's": 15.1, "moments_in_r²SCAN_μB": {"free HfCl": 1, "the slab that is left": 3.0}}, "trials_in_r²SCAN": [{"kick_eV": 13.71, "outcome": "HfCl₂(OH)₂ comes clear, but would fall back", "after_fs": 888, "steps_calculated": 634, "highest_rise_of_the_group's_centre_Å": 6.7, "binding_that_remains_eV": 0.13, "spare_eV": -0.06, "drift_of_the_total_energy_%_of_the_kick": 9.5}, {"kick_eV": 14.33, "outcome": "HfCl₂(OH)₂ leaves", "after_fs": 558, "steps_calculated": 395, "highest_rise_of_the_group's_centre_Å": 5.57, "binding_that_remains_eV": 0.18, "spare_eV": 0.19, "drift_of_the_total_energy_%_of_the_kick": 6.9}, {"kick_eV": 14.97, "outcome": "HfCl₂(OH)₂ leaves", "after_fs": 454, "steps_calculated": 315, "highest_rise_of_the_group's_centre_Å": 5.49, "binding_that_remains_eV": 0.02, "spare_eV": 0.89, "drift_of_the_total_energy_%_of_the_kick": 5.7}, {"kick_eV": 15.79, "outcome": "HfCl₂(OH)₂ leaves", "after_fs": 431, "steps_calculated": 301, "highest_rise_of_the_group's_centre_Å": 5.57, "binding_that_remains_eV": 0.06, "spare_eV": 1.09, "drift_of_the_total_energy_%_of_the_kick": 5.6}, {"kick_eV": 21.43, "outcome": "HfCl₂(OH)₂ leaves", "after_fs": 377, "steps_calculated": 294, "highest_rise_of_the_group's_centre_Å": 7.3, "kinetic_energy_along_the_normal_eV": 5.12, "binding_that_remains_eV": -0.01, "spare_eV": 4.91, "drift_of_the_total_energy_%_of_the_kick": 3.7}, {"kick_eV": 29.68, "outcome": "HfCl₂(OH)₂ leaves", "after_fs": 228, "steps_calculated": 206, "highest_rise_of_the_group's_centre_Å": 7.1, "kinetic_energy_along_the_normal_eV": 9.58, "binding_that_remains_eV": 0.13, "spare_eV": 9.19, "drift_of_the_total_energy_%_of_the_kick": 2.3}], "the_slowest_flight_that_left": {"about": "In r²SCAN, after the kick of 14.33 eV. The rise, the kinetic energy and the pull are along the normal, for the centre of mass of the kicked atoms with any ligands that hung on them, less any that have broken away. Their moment is that within the PAW spheres, which hold only part of it.", "columns": ["fs", "rise_Å", "kinetic_energy_eV", "the_cell's_potential_energy_eV", "pull_back_eV_per_Å", "moment_μB"], "rows": [[14.8, 0.52, 12.0, 2.01, 7.17, 0.0], [31.3, 1.01, 8.27, 4.79, 7.24, 0.0], [52.3, 1.52, 5.16, 7.3, 4.79, 0.0], [77.8, 2.01, 3.43, 8.73, 2.14, 0.0], [107.8, 2.51, 2.66, 9.36, 0.0], [140.8, 3.01, 2.56, 8.25, 0.88, 0.0], [178.3, 3.5, 1.31, 8.08, 1.78, 0.0], [232.09, 4.0, 0.47, 9.61, 2.21, 0.0], [352.27, 4.5, 0.19, 9.83, -2.03, 0.0], [460.23, 5.0, 0.29, 9.46, -0.78, 0.0], [549.28, 5.5, 0.54, 9.36, -1.01, 0.0]], "hardest_pull_eV_per_Å": 7.64, "at_a_rise_of_Å": 0.75, "as_HfCl₂(OH)₂_comes_clear": {"angle_from_the_normal_deg": 38, "kinetic_energy_of_its_sideways_motion_eV": 0.33, "kinetic_energy_of_its_rotation_and_vibration_eV": 2.51, "kinetic_energy_of_the_slab_eV": 2.48, "largest_move_of_an_atom_of_the_slab_Å": 1.35}}, "tests_of_the_method": {"The frozen removal energy in r²SCAN on a shifted 2×2 mesh": {"eV": 20.99, "difference_eV": 0.0, "difference_%": 0.0}}, "structure": {"about": "In Å, with atoms counted from 0.", "cell": [[11.045, 0.0, 0.0], [-0.301, 10.819, 0.0], [0.0, 0.0, 27.3]], "symbols": ["O", "O", "O", "Hf", "Hf", "O", "O", "O", "Hf", "O", "Hf", "Hf", "O", "O", "O", "O", "O", "Hf", "O", "Hf", "Hf", "O", "O", "O", "O", "O", "O", "Hf", "O", "O", "Hf", "O", "Hf", "Hf", "O", "Hf", "O", "O", "O", "Hf", "O", "H", "H", "O", "H", "H", "O", "H", "H", "O", "Hf", "O", "O", "O", "O", "O", "Hf", "Hf", "O", "O", "Hf", "O", "O", "Hf", "O", "O", "O", "O", "Hf", "O", "Hf", "O", "Hf", "O", "O", "O", "O", "Hf", "Hf", "Hf", "Hf", "O", "O", "O", "Hf", "O", "O", "Hf", "O", "Cl", "O", "O", "O", "O", "H", "H", "H", "Cl", "Cl", "Cl", "H"], "positions": [[4.261, 1.958, 4.916], [9.528, 8.735, 4.066], [10.165, 4.413, 4.75], [1.026, 4.792, 4.981], [-0.088, 9.996, 4.558], [4.146, 7.474, 2.655], [6.901, 8.256, 4.61], [1.971, 3.436, 3.627], [3.057, 7.979, 4.209], [5.046, 4.194, 6.951], [2.333, 1.742, 4.914], [5.618, 2.347, 6.356], [9.872, 0.572, 5.287], [7.57, 2.533, 5.751], [1.544, 9.102, 3.87], [0.983, 5.385, 6.872], [2.018, 6.307, 4.3], [8.725, 8.243, 5.782], [9.403, 6.454, 6.39], [8.717, 4.309, 6.109], [5.617, 9.168, 6.042], [10.53, 9.066, 6.431], [4.279, 2.08, 8.061], [5.564, 0.263, 6.567], [1.72, 0.124, 5.932], [3.958, 7.954, 6.117], [6.887, 7.56, 6.973], [8.797, 1.012, 6.78], [7.66, 9.826, 6.836], [9.74, 2.813, 7.216], [-0.152, 6.857, 7.828], [7.726, 4.499, 7.956], [0.732, 10.249, 7.7], [0.517, 3.438, 7.92], [1.548, 3.061, 6.13], [6.206, 5.764, 7.69], [1.466, 8.172, 7.661], [6.846, 1.814, 8.203], [5.192, 9.052, 8.168], [3.387, 7.977, 8.179], [6.962, 5.309, 5.578], [6.879, 6.044, 4.958], [6.892, 8.544, 3.691], [1.034, 0.885, 3.479], [0.503, 1.544, 3.021], [2.618, 3.776, 3.006], [4.565, 9.685, 4.312], [4.377, 10.627, 4.22], [3.936, 6.808, 2.0], [4.172, 6.153, 8.348], [4.034, 3.969, 8.833], [9.362, 8.091, 8.776], [9.952, 0.177, 8.269], [10.297, 5.084, 8.631], [5.813, 4.35, 9.604], [2.808, 10.218, 8.564], [5.185, 0.342, 8.65], [7.336, 8.7, 8.736], [0.968, 1.467, 8.311], [3.819, 2.811, 10.613], [7.43, 3.176, 9.574], [-0.044, 3.142, 10.086], [0.394, 6.922, 9.957], [4.455, 5.165, 12.935], [6.747, 6.86, 9.403], [0.444, 9.84, 9.721], [4.463, 0.206, 10.588], [6.687, 10.446, 9.527], [10.771, 1.057, 9.986], [8.314, 4.69, 10.805], [10.318, 5.118, 10.609], [8.84, 1.753, 10.267], [2.312, 10.163, 10.622], [2.059, 4.051, 9.188], [6.495, 1.883, 10.99], [7.872, 8.637, 10.866], [2.975, 8.157, 10.222], [10.046, 8.551, 10.673], [7.468, 6.538, 11.214], [7.893, 0.224, 11.147], [4.751, 1.755, 11.945], [1.667, 1.153, 10.882], [9.559, 10.466, 11.288], [0.942, 5.058, 11.71], [1.847, 3.221, 11.163], [9.479, 6.797, 11.614], [3.479, 5.354, 11.191], [2.06, 6.739, 11.339], [6.081, 6.161, 12.511], [11.137, 2.515, 12.964], [5.632, 3.416, 12.956], [11.985, 8.613, 11.957], [3.021, 6.831, 13.154], [3.145, 3.189, 12.934], [2.691, 2.975, 13.765], [6.591, 3.505, 12.884], [11.95, 8.921, 12.874], [6.724, 0.078, 13.302], [3.297, -0.076, 13.173], [4.214, 5.187, 15.331], [2.912, 7.225, 14.026]], "held_atoms": [0, 1, 2, 3, 4, 5, 6, 7, 8, 9, 10, 11, 12, 13, 14, 15, 16, 17, 18, 19, 20, 21, 22, 23, 24, 25, 26, 27, 28, 29, 30, 31, 32, 33, 34, 35, 36, 37, 38, 39, 40, 41, 42, 43, 44, 45, 46, 47, 48], "kicked_atoms": [80, 98], "direction_of_the_kick": [0, 0, 1], "moves_of_over_0.2_Å_by_the_end_of_the_trial_at_14.33_eV": {"O 59": [-0.2, 0.74, 1.1], "Hf 60": [-0.13, -0.05, 0.19], "Hf 63": [-0.16, 0.13, -0.27], "O 74": [0.05, -0.08, 0.18], "O 76": [-0.15, 0.13, -0.11], "Hf 80": [1.26, 1.12, 6.09], "O 86": [0.17, 0.61, -0.2], "Cl 89": [0.15, 0.04, 0.14], "O 90": [-1.2, 0.27, 5.51], "O 93": [4.51, 0.6, 4.55], "H 94": [5.42, 1.66, 3.77], "H 95": [-3.02, 0.2, 5.15], "Cl 97": [-0.64, 1.24, 6.71], "Cl 98": [2.4, 1.62, 2.95], "Cl 99": [-0.86, -0.47, -0.38], "H 100": [-0.15, -0.21, 0.14]}}, "run_times": ["r²SCAN relaxation in VASP (101 atoms): 670 s on 32 vCPUs (AMD EPYC).", "single point in VASP (r²SCAN), 10 runs (94 to 101 atoms): 161 to 1,423 s each on 32 vCPUs (AMD EPYC, Intel Xeon).", "single points of a free atom or molecule in VASP, in several spin states (r²SCAN), 7 runs (2 to 7 atoms): 120 to 450 s each on 16 vCPUs (AMD EPYC, Intel Xeon).", "a leg of a r²SCAN trajectory in VASP, 23 runs (101 atoms): 824 to 5,060 s each on 32 vCPUs (AMD EPYC, Intel Xeon).", "single points in VASP (r²SCAN, r²SCAN+rVV10, PBEsol, RPBE), 2 runs (99 to 101 atoms): 111 to 815 s each on 32 vCPUs (AMD EPYC).", "single points of a free atom or molecule in VASP, in several spin states (r²SCAN, r²SCAN+rVV10, PBEsol, RPBE) (2 atoms): 179 s on 16 vCPUs (AMD EPYC).", "r²SCAN single point in VASP, with Bader's charges by critic2 (101 atoms): 164 s on 32 vCPUs (Intel Xeon).", "single points in VASP (r²SCAN, HSE06), 2 runs (99 to 101 atoms): 708 to 1,975 s each on 32 vCPUs (AMD EPYC).", "single points of a free atom or molecule in VASP, in several spin states (r²SCAN, HSE06) (2 atoms): 207 s on 16 vCPUs (Intel Xeon)."]}